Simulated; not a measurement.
{"formula": "Y6Sb3As2Te", "space_group": "C2/m", "property": "relaxed structure and formation energy", "method": {"name": "r²SCAN+rVV10", "program": "dft"}, "notes": ["A learned potential took the relaxation's first steps, and DFT finished it. No distortion of lower symmetry was looked for, except any that an order of spins or orbitals brings, so the crystal may be unstable against one.", "The values with spin–orbit coupling rest on a further run, with no atom moved. All the others leave it out.", "The hull is built from a list of measured and predicted phases of these elements, in the same method. Most of those were relaxed by a learned potential and then loosely by DFT, which in a few left the potential's cell as it was.", "In our tests the cohesive energies of 22 transition metals missed by 0.4 eV per atom on average, and a compound carries its elements' errors in proportion.", "The states at the Fermi level are averaged over about 0.1 eV.", "A label such as Y1 counts that element's sites, in the structure's order.", "The formation energy is relative to hcp Y (ferromagnetic in r²SCAN+rVV10, unlike the real metal; the moments lower that metal by about 40 meV per Y atom), rhombohedral Sb, grey As and trigonal Te.", "Our list of phases has no other structure of this formula, so none was compared."], "values": {"formation_energy_eV_per_atom": -1.588, "energy_above_hull_meV_per_atom": 25, "cohesive_energy_eV_per_atom": 5.18, "band_gap_eV": 0.0, "states_at_fermi_level_per_eV_per_atom": 0.18, "unenhanced_sommerfeld_coefficient_mJ_per_K2_per_mol_of_atoms": 0.42, "density_g_per_cm3": 5.88, "volume_Å3_per_atom": 27.68, "magnetic_order": "none", "formation_energy_with_spin_orbit_eV_per_atom": -1.587, "band_gap_with_spin_orbit_eV": 0.0, "states_at_fermi_level_with_spin_orbit_per_eV_per_atom": 0.18, "dimensions_of_bonding": 3, "is_polar": false, "nearest_neighbours_Å": {"Y–As": 2.92, "Y–Sb": 2.99, "Y–Te": 3.07}, "neighbours": {"Y1": "3 As (1 at 2.92 and 2 at 2.96 Å) and 3 Sb at 3.11 Å", "Y2": "2 As at 2.95 Å, 3 Sb (1 at 3.01 and 2 at 3.10 Å) and 1 Te at 3.12 Å", "Y3": "1 As at 2.92 Å, 3 Sb (2 at 2.99 and 1 at 3.08 Å) and 2 Te at 3.07 Å", "Sb1": "6 Y (4 at 2.99 and 2 at 3.11 Å) [octahedron, angles 86 to 94°]", "Sb2": "6 Y at 3.01 to 3.11 Å [octahedron, angles 85 to 94°]", "As": "6 Y (2 at 2.92, 2 at 2.95 and 2 at 2.96 Å) [AsY₆ octahedron]", "Te": "6 Y (4 at 3.07 and 2 at 3.12 Å) [TeY₆ octahedron, angles 86 to 94°]"}, "lowest_mixture_of_other_formulas": [{"formula": "Y6Sb5Te", "space_group": "C2/m", "share_of_atoms": 0.6, "formation_energy_eV_per_atom": -1.47, "structure_is_from": "Alexandria"}, {"formula": "Y4As3Te", "space_group": "P6_3/mmc", "share_of_atoms": 0.267, "formation_energy_eV_per_atom": -1.823, "structure_is_by_analogy": true}, {"formula": "YAs", "space_group": "Fm-3m", "share_of_atoms": 0.133, "formation_energy_eV_per_atom": -1.831, "structure_is_from": "the Materials Project"}], "energy_above_that_mixture_meV_per_atom": 25}, "structure": {"cell": {"a": 18.634, "b": 4.271, "c": 8.574, "beta": 103.21}, "sites": [["Y", "4i", 0.1712, 0, 0.0748], ["Y", "4i", 0.1718, 0, 0.5988], ["Y", "4i", 0.4931, 0, 0.2394], ["Sb", "2a", 0, 0, 0], ["Sb", "4i", 0.3375, 0, 0.6672], ["As", "4i", 0.3323, 0, 0.1659], ["Te", "2c", 0, 0, 0.5]], "relaxed_in": "r²SCAN+rVV10", "before_relaxation": {"source": "a calculated one from the Alexandria database", "space_group": "C2/m", "cell": {"a": 18.718, "b": 4.287, "c": 8.626, "beta": 103.26}, "sites": [["Y", "4i", 0.1712, 0, 0.0743], ["Y", "4i", 0.1718, 0, 0.5993], ["Y", "4i", 0.4927, 0, 0.2397], ["Sb", "2a", 0, 0, 0], ["Sb", "4i", 0.3376, 0, 0.6673], ["As", "4i", 0.332, 0, 0.1657], ["Te", "2c", 0, 0, 0.5]]}}, "notes_on_the_results": {"notes": ["Through its 3 As, Y1 shares edges with 3 Y, and corners with 9 Y (Y–As–Y 90 to 177°). Through its 2 As and 1 Te, Y2 shares edges with 3 Y, and corners with 9 Y (Y–As/Te–Y 90 to 180°). Through its 1 As and 2 Te, Y3 shares edges with 3 Y, and corners with 9 Y (Y–As/Te–Y 88 to 180°). That count leaves out Sb.", "No lower state came from starting with parallel spins."], "on_the_method": {"known_error": "On compounds with a large volume per atom in our tests, it missed measured formation enthalpies by 0.06 eV per atom and volumes by 1.7% on average. Its competing phases and elements may have used any of our builds. Put on one zero, their energies agreed within 0.13 meV per atom in nine of ten, but about one magnetic run in fifty ended in another state."}}, "run_times": {"relaxation_and_ground_state": ["The learned potential PET-MAD, first guess at the structure, which DFT may not use (12 atoms): 13 s on 4 vCPUs (AMD EPYC).", "r²SCAN+rVV10 single point (12 atoms, 36 k-points, spin-polarised): 21 s on 4 vCPUs (AMD EPYC).", "r²SCAN+rVV10 single point, 4 runs (12 atoms): from 8 s (108 k-points, light settings) to 15 s (288 k-points) on 16 vCPUs (AMD EPYC), summing to 46 s.", "r²SCAN+rVV10 relaxation (12 atoms, 135 k-points, 5 steps): 16 s on 16 vCPUs (AMD EPYC).", "r²SCAN+rVV10 single point with band energies (12 atoms, 162 k-points, bands at 204 k-points): 15 s on 16 vCPUs (AMD EPYC).", "r²SCAN+rVV10 single point with density of states (12 atoms, 64 k-points, 512-point k-mesh for the density of states): 16 s on 16 vCPUs (AMD EPYC).", "r²SCAN+rVV10+SOC single point with density of states (12 atoms, 64 k-points, 512-point k-mesh for the density of states): 58 s on 16 vCPUs (AMD EPYC).", "Together these used 43 vCPU-minutes."]}}